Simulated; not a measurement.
{"formula": "LiPtBe4", "space_group": "F-43m", "property": "optical response and colour of a metal", "method": {"name": "r²SCAN", "program": "dft", "known_error": "In our tests on 21 metals, its reflectance near 633 nm missed the measured one by 4 percentage points in the median, but by 19 to 28 in copper, TiN and AuAl₂, and in an earlier test by 38 in VN."}, "notes": ["The spectrum is that of independent particles, without local fields or spin–orbit coupling. The free electrons' damping isn't calculated, but taken as 0.1 eV. The transitions between bands are smeared by 0.1 eV, and their lifetimes, which would smooth peaks and dips, are left out.", "A reflectance is a flat surface's at normal incidence, and the colour is that of its mirror reflection in daylight. They and ε are means over polarisations. The film is free-standing and has that mean ε, and the sunlight is AM1.5G. The sphere is far smaller than the wavelength, and a value for a range is a mean over photon energy. The dip is the lowest clear local minimum from 390 to 750 nm, and its place is only rough.", "The lowest plasmon is taken as the first energy at which ε₁ rises through zero with an ε₂ under 2, or under 5 if that zero is sharp. The strongest peak of energy loss can lie far higher. Over 8 eV ε₁ often grazes zero, so the plasmon can be many eV wide, and another zero could have counted. Its energy hasn't been tested against measurement."], "values": {"unscreened_plasma_energy_of_free_electrons_eV": 6.01, "lowest_plasmon_eV": 20.01, "interband_onset_eV": null, "reflectance_percent": {"450 nm": 40, "550 nm": 36, "633 nm": 34, "650 nm": 35}, "permittivity_at_633_nm": {"ε1": 1.4, "ε2": 7.5}, "dip_in_reflectance": {"wavelength_nm": 610, "reflectance_percent": 33}, "interband_ε2": {"0.5 eV": 28, "0.75 eV": 28, "1 eV": 7.6, "1.25 eV": 6.5, "1.5 eV": 7.2, "2 eV": 7.1, "3 eV": 11, "5 eV": 7.3}, "colour_CIELAB": {"L*": 66, "a*": 0, "b*": -5, "C*": 5}, "sunlight_absorbed_by_an_opaque_piece_percent": 44, "daylight_through_a_10_nm_film_percent": 44, "absorption_of_a_small_sphere_in_water_um2_per_um3": {"400 to 700 nm": 19, "700 to 1350 nm": 11}, "mean_interband_ε2_from_800_to_2500_nm": 14}, "structure": {"cell": {"a": 6.093}, "sites": [["Li", "4a", 0, 0, 0], ["Pt", "4c", 0.25, 0.25, 0.25], ["Be", "16e", 0.6246, 0.6246, 0.6246]], "relaxed_in": "r²SCAN", "starting_structure": "a calculated one from the Alexandria database"}, "ground_state": {"method": "r²SCAN", "program": "dft", "energy_above_hull_meV_per_atom": 0, "magnetic_order": "none"}, "notes_on_the_results": {"notes": ["The mean ε₁ first rises through zero at 1.86 eV, but with an ε₂ of 7.2 that is too damped to count as a plasmon. The lowest zero that is sharp, or has little loss, is the plasmon at 20.01 eV.", "Up to 8 eV, the mean ε₂ of the transitions between bands has local peaks of 12 at 2.8 eV, 15 at 3.8 eV, 8.5 at 5.9 eV and 7.9 at 7.3 eV. It is already over 1 at 0.3 eV, the lowest energy that is looked at, so no onset is given. A clear window, in which it stays under 1 just above the plasmon, is looked for only where the plasmon lies under 5 eV.", "Between 0.5 and 5 eV, a small sphere of it in water absorbs with its most prominent peak at 3.16 eV, where its cross-section for each volume is 30 μm² per μm³ and ε is 1.5 + 8.2i. By 5 eV that cross-section has risen further, to 67. The sphere's plasmon needs ε₁ near −3.5 and a small ε₂."]}, "run_times": {"this_property": ["r²SCAN single point with independent-particle optics (6 atoms, 1,024 k-points, 41 bands, k·p interpolation between the k-points): 14 s on 4 vCPUs (Intel Xeon)."]}}